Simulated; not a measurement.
{"formula": "Ca3MoN3", "space_group": "Cmcm", "property": "plasma frequency and Fermi velocity", "method": {"name": "r²SCAN", "program": "The DFT code and BoltzTraP2 26.3.1", "known_error": "In our tests on 28 metals, its plasma frequencies missed the measured ones by 13% in the median and were mostly too high, most of all in the magnets Fe and FeSn, at 1.7 and 2.6 times the measured."}, "notes": ["BoltzTraP2 interpolated the bands from 570 irreducible k-points. The sums over the Fermi surface are at 300 K, without spin–orbit coupling. The plasma frequency is Drude's, unscreened. All electrons are taken to have one mean free path λ, which isn't calculated. Correlations that make electrons heavier are left out.", "These are the figures of the magnetic order that is given, and can change much with that order.", "The remaining notes are on the crystal's structure and ground state.", "r²SCAN can give a metal moments that are too large, or that the real one lacks, and can choose the wrong order."], "caution": "Some of these results are doubtful; see the notes after them.", "values": {"plasma_frequency_eV": 0.41, "rms_fermi_velocity_1e5_m_per_s": 1.74, "resistivity_times_mean_free_path_1e-16_ohm_m2": 610, "lowest_plasma_frequency_eV": 0.24, "highest_plasma_frequency_eV": 0.62, "resistivity_times_mean_free_path_along_best_axis_1e-16_ohm_m2": 291, "resistivity_times_mean_free_path_along_worst_axis_1e-16_ohm_m2": null}, "structure": {"cell": {"a": 8.665, "b": 10.364, "c": 5.085}, "sites": [["Ca", "4c", 0, 0.1077, 0.25], ["Ca", "8g", 0.2182, 0.3852, 0.25], ["Mo", "4c", 0, 0.6893, 0.25], ["N", "4c", 0, 0.8749, 0.25], ["N", "8g", 0.2034, 0.6238, 0.25]], "relaxed_in": "r²SCAN", "starting_structure": "a calculated one from the Open Quantum Materials Database"}, "ground_state": {"method": "r²SCAN", "program": "dft", "energy_above_hull_meV_per_atom": 0, "magnetic_order": "antiferromagnetic"}, "notes_on_the_results": {"notes": ["The plasma frequency is 0.62 eV along a, 0.24 along c and 0.24 along b, with a root mean square of 0.41. On their own k-mesh, these sums have 0.034 states per eV and atom at the Fermi level.", "The resistivity times λ is 291 × 10⁻¹⁶ Ω m² along a, 1300 along b and 1400 along c, with a harmonic mean of 610. A product of over 999 isn't given as a value, since it is only rough, and the k-mesh's noise can make it far too low.", "In this method it has few carriers, whose number rests on a slight overlap of the bands, so these figures are only rough.", "The remaining notes are on the crystal's structure and ground state.", "Learned potentials relaxed some other structures of this formula and put them higher, and DFT didn't calculate them, so one may still be lower.", "The ground state's bands, in r²SCAN, touch or overlap only slightly, and that functional can close a real gap."]}, "run_times": {"this_property": ["r²SCAN single point with band energies, 7 runs (28 atoms, 200 k-points, spin-polarised): from 32 s (bands at 40 k-points) to 1.8 min (bands at 570 k-points) on 16 vCPUs (AMD EPYC), summing to 9.6 min.", "BoltzTraP2, band interpolation and Boltzmann transport, 4 runs (28 atoms, 12 bands): from 3 s (40 irreducible k-points) to 5 s (570 irreducible k-points) on 4 vCPUs (AMD EPYC), summing to 15 s.", "Together these used 2.6 vCPU-hours."]}}